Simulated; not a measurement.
{"subject": "Segregation of N to the coincidence interface of Cu(111) with Al-terminated α-Al2O3(0001)", "series": ["Guests at the coincidence interface of Cu(111) with Al-terminated α-Al2O3(0001), in which the guest changes", "N at the interfaces of Cu (fcc), in which the other material or the faces that meet changes"], "method": "Plane-wave PAW r²SCAN, at a cutoff of 540 eV, with no spin–orbit coupling, zero-point energy or entropy. The periodic cell has 175 sites and one guest for every 0.72 nm² of the interface, 9.1 Å from its images. Its size is fixed, and its second interface, whose atoms are held, is 15.0 Å away across the Cu. The learned potential PET-MAD proposed forms at the interface from 64 starts. r²SCAN relaxed 6 of those forms, mostly the likeliest to be lowest. The perfect crystal, in a cell of 108 sites, was searched likewise. The starts had the guest both on sites and in holes, and an atom that it replaces goes to the perfect crystal. A guest beside a vacancy wasn't tried, and a large one may lie lower there. Nor was it tried on the sites of the Al2O3 or inside that, where it may lie lower. Relaxations ran to 0.015 eV/Å, looser than the program's default, on 6 k-points with a Gaussian smearing of 0.25 eV. Each energy is a single point on 33 k-points, at a smearing of 0.15 eV, with a search for lower electronic states, extrapolated to no smearing. In those the program solves a few k-points and interpolates to the rest, which isn't its default, and the search's trials take a coarser mesh. The other cells' meshes are about as dense. The other methods are such single points on r²SCAN's lowest structures, scaled to their own volume of Cu: PBEsol (510 eV, lengths × 0.9964) and RPBE (510 eV, lengths × 1.0269). Neighbours are an element's atoms up to 1.25 times as far as its nearest. A segregation energy is a form's energy less that of the guest's lowest form in the perfect crystal, so a negative one means that the interface binds it. Whether the guest would dissolve or precipitate isn't tested.", "known_errors": "In our tests on 6 cases at interfaces, twice the area moved the lowest segregation energy by 0.04 eV on average (8% of the mean size, and at most 0.11 eV), and the change in the work of separation by 0.07 eV on average (8% of the mean size, and at most 0.18 eV). Harder searches on other potentials found a form over 0.05 eV lower, in the bulk or at the interface, in none of 20 random cases, and on the faces in 4 of 20. None of those tests had a compound wire or SiO2. ", "lab_check": "Too few measurements could be compared to pass or fail our segregation energies at interfaces. Against the only one, a loosely measured enthalpy at Al's interface with Al₂O₃, r²SCAN bound the guest too weakly, by 57% of the measured size.", "clean_interface": {"method": "r²SCAN", "surface_cells_of_wire_and_partner": [13, 4], "angle_between_their_shortest_lattice_vectors_deg": 13.9, "wire_strain_percent": 0, "partner_principal_strains_percent": [-4.2, -4.2], "wire_thickness_A": 15.0, "partner_thickness_A": 10.1, "wire_atoms_in_a_full_layer": 13, "wire_atoms_added_at_the_interface": 4, "wires_outer_layers": [{"atoms": 4, "spacing_from_the_partners_first_layer_A": 0.79}, {"atoms": 13, "spacing_from_the_partners_first_layer_A": 2.64}], "pairs_across_the_interface": {"Cu-Al": {"shortest_A": 2.63, "within_3.04_A": {"pairs_per_nm2": 30.6, "mean_A": 2.77}}, "Cu-O": {"shortest_A": 2.0, "within_2.38_A": {"pairs_per_nm2": 16.7, "mean_A": 2.08}}}, "work_of_separation_J_m2": 1.68, "parted_face": "The faces keep the interface's own arrangement or number of atoms, so they aren't both perfect.", "work_of_adhesion_against_a_perfect_face_J_m2": 1.05, "work_of_parting_one_layer_within_the_wire_J_m2": 2.94, "found_by": "learned potentials' searches over translations and the number of the wire's atoms, with the lowest forms relaxed in r²SCAN. The orientation and termination were chosen, and the interface was kept sharp.", "works_between_the_materials": "They're of this form in a slab with the oxide's far face bare, since a second interface raises them."}, "in_the_perfect_crystal": [{"form": "interstitial", "r²SCAN": {"nearest_site_of_the_clean_cell_A": 1.79, "guest_to_neighbours_A": {"Cu": [1.91, 1.91, 1.91, 1.91, 1.91, 1.91]}, "guest_Voronoi_volume_A3": 7.0, "largest_move_of_the_host_A": 0.13, "guest_Bader_charge_e": -1.26}}, {"form": "off its site, with one Cu site left empty 1.6 Å away", "r²SCAN": {"site_without_the_guest": {"neighbours": "12 Cu at a mean 2.53 Å", "Voronoi_volume_A3": 11.4}, "guest_off_that_site_A": 1.63, "guest_to_neighbours_A": {"Cu": [1.88, 1.89, 1.89, 1.89, 1.98]}, "guest_Voronoi_volume_A3": 9.6, "largest_move_of_the_host_A": 0.1, "guest_Bader_charge_e": -1.16, "above_the_lowest_eV": 0.8}}], "at_the_interface": [{"form": "interstitial, 0.5 Å from the plane", "such_places_per_nm2": 1.39, "r²SCAN": {"nearest_site_of_the_clean_cell_A": 1.64, "guest_to_neighbours_A": {"Al": [1.82], "Cu": [1.87, 1.87, 1.87]}, "guest_Voronoi_volume_A3": 9.6, "largest_move_of_the_host_A": 0.21, "guest_Bader_charge_e": -1.48, "segregation_energy_eV": -1.62}}, {"form": "interstitial, 0.5 Å from the plane", "such_places_per_nm2": 4.17, "r²SCAN": {"nearest_site_of_the_clean_cell_A": 1.56, "guest_to_neighbours_A": {"Cu": [1.87, 1.89, 1.95, 2.0], "Al": [1.88]}, "guest_Voronoi_volume_A3": 9.3, "largest_move_of_the_host_A": 0.36, "guest_Bader_charge_e": -1.48, "segregation_energy_eV": -1.58}}, {"form": "interstitial, 0.6 Å from the plane", "such_places_per_nm2": 4.17, "r²SCAN": {"nearest_site_of_the_clean_cell_A": 1.54, "guest_to_neighbours_A": {"Al": [1.84], "Cu": [1.86, 1.89, 1.89]}, "guest_Voronoi_volume_A3": 10.1, "largest_move_of_the_host_A": 0.32, "guest_Bader_charge_e": -1.45, "segregation_energy_eV": -1.57}}, {"form": "interstitial, 0.5 Å from the plane", "such_places_per_nm2": 4.17, "r²SCAN": {"nearest_site_of_the_clean_cell_A": 1.64, "guest_to_neighbours_A": {"Cu": [1.89, 1.9, 1.96, 2.01], "Al": [1.9]}, "guest_Voronoi_volume_A3": 9.1, "largest_move_of_the_host_A": 0.33, "guest_Bader_charge_e": -1.48, "segregation_energy_eV": -1.56}}, {"form": "interstitial, 0.5 Å from the plane", "such_places_per_nm2": 4.17, "r²SCAN": {"nearest_site_of_the_clean_cell_A": 1.55, "guest_to_neighbours_A": {"Cu": [1.87, 1.9, 1.94, 2.01], "Al": [1.89]}, "guest_Voronoi_volume_A3": 9.3, "largest_move_of_the_host_A": 0.43, "guest_Bader_charge_e": -1.48, "segregation_energy_eV": -1.49}}, {"form": "off its site, 0.6 Å from the plane, with one Cu site (the tightest) left empty 2.7 Å away", "such_places_per_nm2": 1.39, "r²SCAN": {"site_without_the_guest": {"neighbours": "3 O at a mean 2.07 Å, 3 Cu at a mean 2.39 Å and 4 Al at a mean 2.75 Å", "Voronoi_volume_A3": 11.4}, "guest_off_that_site_A": 2.67, "guest_to_neighbours_A": {"Al": [1.85], "Cu": [1.85, 1.86, 1.89]}, "guest_Voronoi_volume_A3": 10.2, "largest_move_of_the_host_A": 0.32, "guest_Bader_charge_e": -1.43, "segregation_energy_eV": -1.23}}], "lowest_form": {"segregation_energy_eV": {"r²SCAN": -1.62, "PBEsol": -1.33, "RPBE": -1.66}, "agreement": "The methods agree on the sign. In r²SCAN, PBEsol and RPBE the interface binds the guest. They span 0.33 eV, or 20% of the largest."}, "cohesion": {"method": "The cell is parted between its two materials by 13 Å of vacuum, with a dipole correction, and relaxed. The change in the work of separation is the guest's energy on the faces less that in its lowest form at the interface (Rice and Wang's measure), so a positive one strengthens it and a negative one embrittles it. This is ideal brittle parting, with no plasticity, and it matters only as far as the guest gathers there. r²SCAN relaxed 13 of the potential's forms on the faces. Places that would also send a loosely bound Cu atom of the face to the perfect crystal aren't counted. The two materials stay joined at the cell's second interface.", "lab_check": "This sort missed its lab check, of the sign of a guest's effect on adhesion. With the guest in the lowest form that counted on either face, r²SCAN (in some cases r²SCAN+rVV10) had the right sign in 12 of 13 cases where it lowers a measured adhesion, and in 6 of 11 where it raises one (3 of 11 before we found values on oxides' faces unsound, and stopped counting them). With the guest kept on the wire's face those were 9 of 13 and 9 of 11. Most of the measurements are loose, and a bare face can be far more reactive than a real one.", "doubts": ["Some of these results are doubtful; see the notes after them."], "with_the_guest_on_the_face_of_the_wire": {"form": "added, 0.5 Å beneath the outermost plane of the face of Cu, which is only of adatoms, though open to the vacuum", "r²SCAN": {"guest_to_neighbours_A": {"Cu": [1.9, 1.94, 1.96, 1.99, 2.07]}, "largest_move_of_the_host_A": 0.72, "guest_Bader_charge_e": -1.18, "change_in_work_function_eV": 0.11, "segregation_energy_eV": -1.31}, "change_in_work_of_separation_eV_per_guest": {"r²SCAN": 0.31, "PBEsol": 0.0, "RPBE": 0.55}, "at_this_coverage": {"r²SCAN": {"J_m2": 0.07, "percent_of_the_clean_work": 4.1}}, "agreement": "In r²SCAN and RPBE it raises the work of this parting, which may not be the easiest. In PBEsol the value is within 0.05 eV of zero. They span 0.55 eV, or 100% of the largest."}, "with_the_guest_on_the_face_of_the_other_material": "No value is given. In this cell a guest there can trade electrons with the wire, through the second interface, which it couldn't once they were parted. ", "notes_on_the_results": {"doubts": ["Relaxed again without the guest, the host of the form on the Cu ends in another form, 0.32 eV below the clean parted cell in r²SCAN. The guest's energies there count from that host. If it takes that form only once the guest has gone, they're too high by as much.", "So its faces are metastable, and the value of a guest that disturbs them is unsure by up to about 0.6 eV."]}}, "structure": {"about": "The lowest form at the interface, relaxed in r²SCAN, in Å, from the guest outwards. The interface is normal to z.", "cell": [[8.849, 2.19, 0.0], [-6.321, 6.569, 0.0], [0.0, 0.0, 25.072]], "atoms": "N 0.00 0.00 0.00; Al 0.01 0.02 1.82; Cu -0.06 -1.54 -1.05; Cu 1.37 0.72 -1.05; Cu -1.31 0.83 -1.05; Cu -1.74 -2.00 0.84; Cu 2.63 -0.50 0.84; Cu -0.87 2.56 0.84; O -0.49 -1.52 2.41; O 1.59 0.36 2.41; O -1.08 1.22 2.41; Cu 2.55 -1.54 -1.20; Cu 0.06 2.99 -1.21; Cu -2.62 -1.44 -1.21; Cu 1.25 -0.74 -3.15; Cu -1.28 -0.71 -3.15; Cu 0.01 1.46 -3.15; O -2.83 -0.75 2.30; O 2.09 -2.05 2.30; O 0.76 2.86 2.30; Cu -1.27 -3.68 -0.93; Cu 3.82 0.75 -0.94; Cu -2.56 2.94 -0.93; Cu 1.27 -3.66 -1.07; Cu -3.81 0.73 -1.06; Cu 2.53 2.94 -1.06; Al 0.65 -2.54 3.31; Al -2.54 0.74 3.30; Al 1.90 1.86 3.31; Cu -0.01 -2.92 -3.10; Cu 2.53 1.46 -3.10; Cu -2.53 1.47 -3.09; Al -1.88 -1.82 3.65; Al 2.54 -0.70 3.65; Al -0.64 2.57 3.65; O -2.32 -3.21 2.40; O 3.96 -0.38 2.40; O -1.63 3.65 2.40; O -3.65 1.80 2.35; Al -4.39 -1.07 1.67; Al 3.15 -3.25 1.67; O -1.55 -0.28 4.56; O 1.04 -1.18 4.56; O 0.53 1.51 4.56; Al 1.26 4.37 1.67; Cu 3.82 -0.70 -3.09; Cu -2.53 -2.96 -3.10; Cu -1.30 3.67 -3.10; Cu 2.51 -2.94 -3.15; Cu -3.81 -0.70 -3.15; Cu 1.29 3.66 -3.15; Cu 0.00 0.01 -5.18; Cu 5.05 -1.46 -0.86; Cu -5.05 1.48 0.85; O -0.73 -2.88 4.57; Al 0.01 0.02 5.47; O -2.14 2.11 4.57; O 2.89 0.83 4.57; Cu -1.27 -2.19 -5.16; Cu 2.53 0.01 -5.16; Cu -1.27 2.21 -5.16; Cu 1.26 -2.19 -5.19; Cu -2.53 0.02 -5.19; Cu 1.27 2.20 -5.19; O -5.47 0.10 2.35; O 1.63 -3.56 4.55; O -3.90 0.40 4.55; O 2.29 3.21 4.55; Cu -5.06 1.46 -3.14; O 3.68 -1.77 4.57; Al 5.06 -1.44 3.33; Al -5.05 1.48 3.64; Al 0.63 -2.54 5.92; Al -2.52 0.75 5.92; Al 1.90 1.84 5.92; Cu 3.79 -2.18 -5.17; Cu -3.79 2.20 -5.18; O -0.41 -1.35 6.77; O -0.97 1.06 6.77; O 1.39 0.35 6.77; O -6.03 2.53 2.35; Al -1.26 -4.36 5.48; Al -4.42 -1.07 5.48; Al 3.16 -3.26 5.48; O 5.46 -0.08 4.57; Cu 5.06 0.01 -5.17; Cu -5.06 0.01 -5.18; Cu 0.00 -1.45 -7.23; Cu 1.27 0.74 -7.23; Cu -1.26 0.75 -7.23; O -3.03 -0.75 6.77; O 2.19 -2.23 6.77; O 0.86 3.04 6.77; Cu -2.53 -1.45 -7.23; Cu 2.53 -1.45 -7.23; Cu 0.00 2.94 -7.23; O -2.23 -3.33 6.78; O 4.02 -0.25 6.78; O -3.57 1.94 6.78; Al 5.06 -1.44 5.93; O 6.04 -2.47 4.57; Al 0.01 0.02 8.03; Cu -1.26 -3.63 -7.23; Cu 3.79 0.74 -7.23; Cu 1.26 -3.64 -7.24; Cu -2.52 2.93 -7.23; Cu -3.79 0.75 -7.24; Cu 2.54 2.93 -7.23; Al -1.89 -1.81 7.81; Al 2.54 -0.71 7.81; Al -0.63 2.57 7.81; Cu 6.32 -2.19 -5.17; Cu -6.32 2.20 -5.18; O -5.39 -0.04 6.78; O 4.55 -2.94 6.78; Cu 5.06 -1.45 -7.22; O -1.43 -0.43 8.95; O 1.12 -1.00 8.95; O 0.33 1.49 8.95; Al -4.41 -1.07 8.05; Al 3.16 -3.26 8.05; Al -1.26 -4.37 8.05; Cu -1.27 -0.72 -9.27; Cu 1.27 -0.72 -9.27; Cu 0.01 1.48 -9.27; Al -5.05 1.48 7.82; O -0.94 -2.90 8.99; O 3.01 0.66 8.99; O -2.05 2.30 8.99; O -6.19 2.53 6.78; Cu 0.00 -2.90 -9.30; Cu -2.51 1.47 -9.30; Cu 2.53 1.46 -9.30; O -3.30 -2.09 8.98; O 3.49 -1.79 8.98; O -0.17 3.94 8.98; O -4.08 0.41 8.97; Al 0.63 -2.52 9.52; Al -2.51 0.75 9.52; Al 1.89 1.83 9.52; Cu 2.53 -2.92 -9.27; Cu -3.80 -0.71 -9.27; Cu 1.28 3.66 -9.27; Cu -2.53 -2.91 -9.29; Cu 3.80 -0.72 -9.29; Cu -1.26 3.67 -9.29; O -4.61 2.86 8.97; Cu -5.05 1.47 -9.30; Al 5.06 -1.44 9.52; O -6.47 1.17 8.97; Cu 0.01 0.02 -11.27; Cu 1.29 -2.17 -11.32; Cu -2.53 -0.01 -11.32; Cu 1.25 2.23 -11.32; Cu -1.29 -2.17 -11.36; Cu 2.55 -0.01 -11.36; Cu -1.25 2.23 -11.36; Cu 0.05 -1.43 11.80; Cu -1.27 0.71 11.80; Cu 1.24 0.78 11.80; Cu -2.56 -1.45 11.59; Cu 2.56 -1.47 11.59; Cu 0.02 2.98 11.59; Cu 3.77 -2.21 -11.32; Cu -3.77 2.20 -11.34; Cu -1.24 -3.58 11.59; Cu 3.75 0.74 11.59; Cu -2.48 2.90 11.59; Cu 1.29 -3.63 11.74; Cu -3.80 0.73 11.74; Cu 2.52 2.96 11.74; Cu 5.05 0.06 -11.32; Cu -5.07 0.01 -11.34; Cu 5.06 -1.44 11.92; Cu 6.37 -2.18 -11.32; Cu -6.31 2.22 -11.34"}, "run_times": ["relaxations with the learned potential PET-MAD, which propose the guest's sites, 4 runs (108 to 175 atoms): 190 to 850 s each on 16 vCPUs (AMD EPYC).", "r²SCAN relaxation, 4 runs (108 to 175 atoms): 102 to 845 s each on 8 vCPUs (AMD EPYC, Intel Xeon).", "r²SCAN single point, with a search for lower electronic states, in the DFT code, 2 runs (108 to 175 atoms): 44 to 92 s each on one H200.", "r²SCAN single point, with a search for lower electronic states, in the DFT code, 9 runs (108 to 176 atoms): 703 to 1,703 s each on 16 vCPUs (AMD EPYC, AMD EPYC 9755, Intel Xeon).", "PBEsol stresses of the perfect crystal, for its lattice, in the DFT code (1 atoms): 4 s on 16 vCPUs (AMD EPYC).", "PBEsol single point, with a search for lower electronic states, in the DFT code (109 atoms): 270 s on 16 vCPUs (AMD EPYC).", "PBEsol single point, with a search for lower electronic states, in the DFT code, 3 runs (108 to 175 atoms): 24 to 65 s each on one H200.", "RPBE stresses of the perfect crystal, for its lattice, in the DFT code (1 atoms): 5 s on 16 vCPUs (AMD EPYC).", "RPBE single point, with a search for lower electronic states, in the DFT code (109 atoms): 355 s on 16 vCPUs (AMD EPYC).", "RPBE single point, with a search for lower electronic states, in the DFT code, 2 runs (108 to 175 atoms): 30 to 33 s each on one H200.", "r²SCAN relaxation, 14 runs (174 to 176 atoms): 231 to 1,065 s each on 16 vCPUs (AMD EPYC, AMD EPYC 9755, Intel Xeon).", "PBEsol single point, with a search for lower electronic states, in the DFT code, 5 runs (175 to 176 atoms): 35 to 70 s each on one H100.", "RPBE single point, with a search for lower electronic states, in the DFT code, 6 runs (175 to 176 atoms): 34 to 59 s each on one H100.", "r²SCAN relaxation (175 atoms): 19 s on one H200.", "r²SCAN relaxation, 19 runs (174 to 176 atoms): 15 to 36 s each on one H100.", "r²SCAN single point, with a search for lower electronic states, in the DFT code, 6 runs (175 to 176 atoms): 86 to 103 s each on one H100."]}